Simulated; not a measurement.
{"formula": "RbNaTl2Br8", "space_group": "I-4", "property": "spin–orbit splittings at the band edges", "method": {"name": "r²SCAN with spin–orbit coupling", "program": "dft", "known_error": "In our tests on 11 semiconductors with no atom heavier than tellurium, r²SCAN's split-off energies were typically 5% under the measured ones (in Carrier and Wei, arXiv:cond-mat/0403409), while its gaps are usually too narrow, and its spin splittings have had only one test against measurement (Sakano et al., arXiv:1205.3005)."}, "notes": ["The bands, and so the gap, were made self-consistent with spin–orbit coupling, with no atom moved.", "The remaining notes are on the crystal's structure and ground state.", "The gap of a halide in r²SCAN+rVV10 is typically 25 to 35% too narrow, by our tests."], "structure": {"cell": {"a": 7.124, "c": 16.105}, "sites": [["Rb", "2a", 0, 0, 0], ["Na", "2c", 0, 0.5, 0.25], ["Tl", "2b", 0, 0, 0.5], ["Tl", "2d", 0, 0.5, 0.75], ["Br", "8g", 0.1659, 0.25, 0.4077], ["Br", "8g", 0.1817, 0.7611, 0.8308]], "relaxed_in": "r²SCAN+rVV10", "starting_structure": "a calculated one from the Alexandria database"}, "values": {"r²SCAN_gap_without_the_coupling_eV": 1.86, "r²SCAN_gap_with_the_coupling_eV": 1.78, "valence_top_at": "Γ", "conduction_bottom_at": "Γ", "valence_spin_splitting_meV": 0, "valence_spin_splitting_coefficient_α_eV_Å": "under 0.05", "conduction_spin_splitting_meV": 0, "conduction_spin_splitting_coefficient_α_eV_Å": "under 0.05"}, "ground_state": {"method": "r²SCAN+rVV10", "program": "dft", "energy_above_hull_meV_per_atom": 23, "magnetic_order": "none"}, "notes_on_the_results": {"notes": ["Without the coupling, neither edge is a threefold level that lies clear of the other bands, so no split-off energy is given.", "Spins at the valence edge: the band's two branches lie within 1 meV of each other. Near Γ they have no splitting that is linear in k, or one with a coefficient under 0.05 eV Å. The fit gives about 0.013, which is too small to be resolved here.", "Spins at the conduction edge: the band's two branches lie within 1 meV of each other. Near Γ they have no splitting that is linear in k, or one with a coefficient under 0.05 eV Å. The fit gives about 0.007, which is too small to be resolved here."]}, "run_times": {"this_property": ["r²SCAN single point, 2 runs (12 atoms): 16 s (32 k-points) and 32 s (128 k-points) on 4 vCPUs (Intel Xeon).", "r²SCAN single point with band energies, 2 runs (12 atoms, 32 k-points): 18 s (bands at 3 k-points) and 27 s (bands at 24 k-points) on 4 vCPUs (Intel Xeon).", "r²SCAN+SOC single point with band energies (12 atoms, 32 k-points, with a search for the band edges over many further k-points): 51 s on 16 vCPUs (Intel Xeon).", "Together these used 20 vCPU-minutes."]}}